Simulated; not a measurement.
{"formula": "CaPt2In", "space_group": "P6_3/mmc", "property": "optical response and colour of a metal", "method": {"name": "r²SCAN", "program": "dft", "known_error": "In our tests on 21 metals, its reflectance near 633 nm missed the measured one by 4 percentage points in the median, but by 19 to 28 in copper, TiN and AuAl₂, and in an earlier test by 38 in VN."}, "notes": ["The spectrum is that of independent particles, without local fields or spin–orbit coupling. The free electrons' damping isn't calculated, but taken as 0.1 eV. The transitions between bands are smeared by 0.1 eV, and their lifetimes, which would smooth peaks and dips, are left out.", "A reflectance is a flat surface's at normal incidence, and the colour is that of its mirror reflection in daylight. They and ε are means over polarisations. The film is free-standing and has that mean ε, and the sunlight is AM1.5G. The sphere is far smaller than the wavelength, and a value for a range is a mean over photon energy. The dip is the lowest clear local minimum from 390 to 750 nm, and its place is only rough.", "The lowest plasmon is taken as the first energy at which ε₁ rises through zero with an ε₂ under 2, or under 5 if that zero is sharp. The strongest peak of energy loss can lie far higher. Over 8 eV ε₁ often grazes zero, so the plasmon can be many eV wide, and another zero could have counted. Its energy hasn't been tested against measurement."], "values": {"unscreened_plasma_energy_of_free_electrons_eV": 5.01, "least_unscreened_plasma_energy_over_polarisations_eV": 4.18, "polarisation_of_plasmon_and_onset": "across c", "lowest_plasmon_eV": 11.35, "interband_onset_eV": null, "reflectance_percent": {"450 nm": 52, "550 nm": 49, "633 nm": 54, "650 nm": 55}, "permittivity_at_633_nm": {"ε1": -4.6, "ε2": 11}, "dip_in_reflectance": {"wavelength_nm": 560, "reflectance_percent": 49}, "interband_ε2": {"0.5 eV": 75, "0.75 eV": 59, "1 eV": 39, "1.25 eV": 22, "1.5 eV": 15, "2 eV": 11, "3 eV": 8.1, "5 eV": 5.1}, "plasmonic_quality_−ε1/ε2_at_633_nm": 0.41, "colour_CIELAB": {"L*": 77, "a*": 1, "b*": -1, "C*": 2}, "sunlight_absorbed_by_an_opaque_piece_percent": 35, "daylight_through_a_10_nm_film_percent": 34, "width_of_hyperbolic_range_eV": 0.0, "absorption_of_a_small_sphere_in_water_um2_per_um3": {"400 to 700 nm": 25, "700 to 1350 nm": 5.2}, "mean_interband_ε2_from_800_to_2500_nm": 39}, "structure": {"cell": {"a": 4.562, "c": 9.024}, "sites": [["Ca", "2c", "1/3", "2/3", 0.25], ["Pt", "4f", "1/3", "2/3", 0.5873], ["In", "2a", 0, 0, 0]], "relaxed_in": "r²SCAN", "starting_structure": "a calculated one from the Alexandria database"}, "ground_state": {"method": "r²SCAN", "program": "dft", "energy_above_hull_meV_per_atom": 84, "magnetic_order": "none"}, "notes_on_the_results": {"notes": ["The free electrons' plasma energy is 5.01 eV (5.4 across c and 4.2 along c). The plasmon is given for light polarised across c, where the crystal conducts best. That polarisation's ε₁ first rises through zero at 7.12 eV, but with an ε₂ of 3.7 that is too damped to count as a plasmon. With such a loss a zero counts only if its width is under a fifth of its energy, and this one's width is 6.26 eV. The lowest zero that is sharp, or has little loss, is the plasmon at 11.35 eV.", "Up to 8 eV, the mean ε₂ of the transitions between bands has a local peak of 13 at 2.4 eV. For light polarised across c, the ε₂ of the transitions between bands is already over 1 at 0.3 eV, the lowest energy that is looked at, so no onset is given. A clear window, in which it stays under 1 just above the plasmon, is looked for only where the plasmon lies under 5 eV.", "At 633 nm, depending on the polarisation, it reflects 56% across c and 50% along c, a contrast of 7 points by the unrounded values.", "The absorption of a small sphere of it in water has no strong, clear peak between 0.5 and 5 eV, but rises to 69 μm² per μm³ by 5 eV. The sphere's plasmon needs ε₁ near −3.5 and a small ε₂.", "From 4.22 eV to 5.99 eV, ε₁ is negative for one polarisation and positive for another, and that is the widest of several such stretches. But to count as hyperbolic it has to be larger in size than ε₂ in both, and no such range is 0.05 eV wide. Within that stretch it comes nearest at 4.44 eV, where ε is −1.5 + 5.2i across c and 1.0 + 3.5i along c."]}, "run_times": {"this_property": ["r²SCAN single point with independent-particle optics (8 atoms, 500 k-points, 138 bands, k·p interpolation between the k-points): 1.9 min on 4 vCPUs (AMD EPYC)."]}}